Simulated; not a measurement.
{"material": "amorphous Al₂Zr₂O₇ on Si", "family": "amorphous insulators on silicon, germanium and other cubic channels", "design": {"channel": "Si", "host": "Al", "guest": "Zr", "share": 0.5, "nitrogen": 0}, "what": "one periodic stack of amorphous Al₂Zr₂O₇ and Si(001), with two interfaces", "formula": "Al22Zr22O93Si88", "method": "A stack is periodic, with two abrupt interfaces on Si(001), and has no native oxide, interlayer, hydrogen or fixed charge. The insulator has just enough extra anions to take the electrons of the faces' cut bonds. The insulator was melted and quenched between the faces by the learned potential PET-MAD, with every mass set to 25 u, under restraints that keep the channel whole, its back bonds free of anions, the anions apart and the film unpolarised. Then r²SCAN relaxed it for up to about eight steps at one k-point, with the channel's inner planes held, and lined up the two sides by the potentials at their atoms. The insulator's edges are medians over 6 cells of the glass alone, which PET-MAD quenched and r²SCAN relaxed. They are from PBE0 with 1/ε∞ of exact exchange, in one snapshot of PET-MAD's zero-point and 300 K vibrations. The channel's edges are HSE06's at r²SCAN's lattice, with the valence edge raised as spin–orbit coupling raises r²SCAN's. The code is our DFT code, but for the channel's lattice and spin–orbit shift and the glass's ε∞, which are VASP's.", "check_against_measurements": {"summary": "This method failed its check, against internal photoemission from one group on 12 channels and photoemission from seven groups on silicon. Between channels, a change in the insulator's conduction edge over the channel's valence edge was 0.68 eV off (root mean square), where 0.5 was allowed and predicting no change gives 0.70. A change of insulator was 0.69 eV off for electrons, against 0.64, and 0.87 for holes, against 0.92. Without silica, both were about twice as far off as predicting no change. Against internal photoemission, the conduction edges of insulators other than silica lay 0.5 eV too low on silicon, on average, and 0.5 eV too high on germanium. Barriers for holes were 0.7 eV too high on average, and Al₂O₃'s and HfO₂'s on silicon 0.9 to 2.3 eV too high. Nine of the alloy channels weren't compared, SiGe among them. The channel's gap, which the barrier for electrons subtracts, is unchecked, as are the density, the permittivity and the bonds.", "properties": {}}, "caveats": ["The potential feels no long-range field, and it sets where the ions near the interface end up, and so the interface's dipole. Melting eight pairs again in r²SCAN moved their mean barriers by up to 0.7 eV, and the standard errors leave that out.", "A stack has a gap if r²SCAN gives it over 0.3 eV at its one k-point. The others are averaged in, and the mean is unsound if they are the majority.", "By our own rule, a cell is partly crystallised if its cations' strongest Bragg peak is over half a perfect crystal's. Glassy ones have 0.15 to 0.4 of it, and some lie between.", "The hybrid's gaps of these glasses can miss those of real films by about 2 eV either way. Silica's is 9.9 eV against a measured 8.9 (Afanas'ev and Stesmans, 2000)."], "against_photoemission": "This very pair wasn't compared. In the check's Al₂O₃ on Si, the insulator's conduction edge over the channel's valence edge is 1.37 eV below the median of 4 series of measurements (whose values span 0.6 eV), and the barrier for holes is 1.87 eV above the median of 6 series of measurements (whose values span 1.0 eV). In the check's Al₂Hf₂O₇ on Si, the insulator's conduction edge over the channel's valence edge is 0.76 eV below one group's measured value, and the barrier for holes is 1.77 eV above one group's measured value. In the check's AlLaO₃ on Si, the insulator's conduction edge over the channel's valence edge is within 0.1 eV of one group's measured value, and the barrier for holes is 0.36 eV above what follows from that group's gap of the insulator. In the check's ZrO₂ on Si, the insulator's conduction edge over the channel's valence edge is 0.57 eV below the median of 3 series of measurements (whose values span 1.0 eV), and the barrier for holes is 0.30 eV above the median of 3 series of measurements (whose values span 0.6 eV). This design may miss by another amount.", "this_stack": {"electron_barrier_ev": 1.069, "hole_barrier_ev": 4.146, "r2scan_gap_at_one_k_point_ev": 1.051}, "mean_of_all_stacks": {"electron_barrier_ev": 1.27, "hole_barrier_ev": 3.947, "percent_with_a_gap": 100.0}, "partly_crystallised": false, "strongest_bragg_peak_of_the_cations": 0.256, "mean_atom_of_the_channel_faces": {"bonds_to_insulator_anions": 2.0, "bonds_to_insulator_cations": 0.0, "bonds_along_the_face": 0.0, "share_with_under_four_bonds": 0.0}, "largest_force_left_ev_angstrom": 0.074, "quench_ps": 13.8, "structure_from_learned_potential": {"lattice_angstrom": [[10.88, 0.0, 0.0], [0.0, 10.88, 0.0], [0.0, 0.0, 30.927]], "sites_fractional": [["Si", 0.0107, 0.0094, 0.4389], ["Si", 0.2179, 0.217, 0.4452], ["Si", 0.9775, 0.4809, 0.4401], ["Si", 0.2738, 0.7577, 0.4453], ["Si", 0.4696, 0.9748, 0.4424], ["Si", 0.7773, 0.2713, 0.4361], ["Si", 0.5211, 0.5093, 0.4385], ["Si", 0.7319, 0.7108, 0.4427], ["Si", 0.1259, 0.3713, 0.3995], ["Si", 0.3673, 0.1198, 0.3986], ["Si", 0.1263, 0.8641, 0.3994], ["Si", 0.3808, 0.6257, 0.3971], ["Si", 0.6273, 0.3712, 0.3941], ["Si", 0.8788, 0.1236, 0.3938], ["Si", 0.623, 0.8681, 0.4012], ["Si", 0.8727, 0.6187, 0.3947], ["Si", 0.0035, 0.2516, 0.3516], ["Si", 0.2455, 0.9951, 0.3531], ["Si", 0.9993, 0.7485, 0.353], ["Si", 0.2509, 0.4985, 0.3544], ["Si", 0.4951, 0.2453, 0.3534], ["Si", 0.7467, 0.9958, 0.3539], ["Si", 0.5017, 0.7509, 0.3524], ["Si", 0.7474, 0.4983, 0.3502], ["Si", 0.125, 0.125, 0.3078], ["Si", 0.375, 0.375, 0.3078], ["Si", 0.125, 0.625, 0.3078], ["Si", 0.375, 0.875, 0.3078], ["Si", 0.625, 0.125, 0.3078], ["Si", 0.875, 0.375, 0.3078], ["Si", 0.625, 0.625, 0.3078], ["Si", 0.875, 0.875, 0.3078], ["Si", 0.0, 0.0, 0.2638], ["Si", 0.25, 0.25, 0.2638], ["Si", 0.0, 0.5, 0.2638], ["Si", 0.25, 0.75, 0.2638], ["Si", 0.5, 0.0, 0.2638], ["Si", 0.75, 0.25, 0.2638], ["Si", 0.5, 0.5, 0.2638], ["Si", 0.75, 0.75, 0.2638], ["Si", 0.125, 0.375, 0.2199], ["Si", 0.375, 0.125, 0.2199], ["Si", 0.125, 0.875, 0.2199], ["Si", 0.375, 0.625, 0.2199], ["Si", 0.625, 0.375, 0.2199], ["Si", 0.875, 0.125, 0.2199], ["Si", 0.625, 0.875, 0.2199], ["Si", 0.875, 0.625, 0.2199], ["Si", 0.0, 0.25, 0.1759], ["Si", 0.25, 0.0, 0.1759], ["Si", 0.0, 0.75, 0.1759], ["Si", 0.25, 0.5, 0.1759], ["Si", 0.5, 0.25, 0.1759], ["Si", 0.75, 0.0, 0.1759], ["Si", 0.5, 0.75, 0.1759], ["Si", 0.75, 0.5, 0.1759], ["Si", 0.125, 0.125, 0.1319], ["Si", 0.375, 0.375, 0.1319], ["Si", 0.125, 0.625, 0.1319], ["Si", 0.375, 0.875, 0.1319], ["Si", 0.625, 0.125, 0.1319], ["Si", 0.875, 0.375, 0.1319], ["Si", 0.625, 0.625, 0.1319], ["Si", 0.875, 0.875, 0.1319], ["Si", 0.9994, 0.0041, 0.0862], ["Si", 0.2484, 0.2508, 0.0848], ["Si", 0.9996, 0.5018, 0.0889], ["Si", 0.2469, 0.7547, 0.0881], ["Si", 0.4991, 0.0032, 0.0867], ["Si", 0.7494, 0.2533, 0.0897], ["Si", 0.4967, 0.5035, 0.0876], ["Si", 0.747, 0.7558, 0.0866], ["Si", 0.119, 0.3807, 0.042], ["Si", 0.3773, 0.1262, 0.04], ["Si", 0.1318, 0.886, 0.0422], ["Si", 0.3656, 0.6253, 0.0439], ["Si", 0.6346, 0.3869, 0.0467], ["Si", 0.8737, 0.136, 0.0441], ["Si", 0.6298, 0.888, 0.0401], ["Si", 0.8814, 0.6343, 0.0461], ["Si", 0.9743, 0.2772, 0.9976], ["Si", 0.2758, 0.9792, 0.9922], ["Si", 0.0114, 0.7528, 0.0012], ["Si", 0.2086, 0.5345, 0.9981], ["Si", 0.5228, 0.2524, 0.0043], ["Si", 0.7308, 0.0487, 0.9959], ["Si", 0.4809, 0.7681, 0.0052], ["Si", 0.7781, 0.4953, 0.0017], ["Al", 0.765, 0.3934, 0.8676], ["Zr", 0.2238, 0.2658, 0.5575], ["O", 0.6841, 0.5456, 0.8779], ["O", 0.5982, 0.4402, 0.5566], ["O", 0.3846, 0.1678, 0.5806], ["O", 0.2365, 0.0214, 0.9449], ["Zr", 0.2006, 0.7012, 0.8262], ["Al", 0.8637, 0.2878, 0.678], ["O", 0.1746, 0.3094, 0.7134], ["Al", 0.8757, 0.896, 0.9183], ["Al", 0.5963, 0.0404, 0.6682], ["O", 0.9558, 0.0153, 0.8865], ["Zr", 0.0286, 0.8519, 0.7332], ["Al", 0.4149, 0.7292, 0.578], ["O", 0.1008, 0.4151, 0.5518], ["O", 0.6802, 0.9542, 0.6282], ["O", 0.3452, 0.061, 0.8181], ["O", 0.9453, 0.9537, 0.4817], ["O", 0.54, 0.7257, 0.8834], ["Zr", 0.7483, 0.1021, 0.5939], ["O", 0.0084, 0.9318, 0.6779], ["O", 0.7259, 0.6928, 0.6556], ["Zr", 0.6191, 0.3587, 0.7537], ["Zr", 0.7049, 0.5944, 0.5369], ["Al", 0.6685, 0.7972, 0.6171], ["O", 0.1151, 0.2865, 0.6227], ["O", 0.1644, 0.5546, 0.8585], ["O", 0.6373, 0.5953, 0.4617], ["Al", 0.4167, 0.7937, 0.9201], ["O", 0.6214, 0.1972, 0.5582], ["Zr", 0.3622, 0.8698, 0.6992], ["Zr", 0.8823, 0.6719, 0.8252], ["O", 0.5369, 0.2102, 0.7706], ["Zr", 0.8765, 0.8734, 0.5336], ["O", 0.8735, 0.3774, 0.4539], ["O", 0.2351, 0.6917, 0.4904], ["O", 0.1388, 0.1735, 0.8721], ["O", 0.7335, 0.8159, 0.9099], ["O", 0.7332, 0.005, 0.5362], ["Al", 0.0025, 0.1733, 0.9002], ["O", 0.4135, 0.4648, 0.8867], ["Zr", 0.0953, 0.484, 0.7295], ["O", 0.3772, 0.0017, 0.7436], ["O", 0.4457, 0.9883, 0.6584], ["O", 0.5802, 0.9541, 0.7981], ["O", 0.2505, 0.2541, 0.4948], ["Al", 0.2416, 0.9811, 0.7821], ["Al", 0.4848, 0.3282, 0.9114], ["O", 0.9068, 0.5333, 0.7587], ["O", 0.7898, 0.0411, 0.9463], ["Zr", 0.5134, 0.3045, 0.5984], ["O", 0.6441, 0.306, 0.8977], ["Al", 0.7346, 0.1653, 0.9054], ["O", 0.9469, 0.828, 0.9628], ["O", 0.8711, 0.3841, 0.9853], ["O", 0.3752, 0.8602, 0.9795], ["Al", 0.07, 0.1997, 0.7393], ["O", 0.363, 0.3965, 0.5656], ["O", 0.2452, 0.8308, 0.6512], ["Zr", 0.742, 0.9057, 0.7653], ["O", 0.2083, 0.084, 0.6616], ["O", 0.2164, 0.5577, 0.7693], ["O", 0.2195, 0.8341, 0.7473], ["O", 0.6614, 0.9911, 0.7165], ["O", 0.788, 0.737, 0.4913], ["Zr", 0.0305, 0.0781, 0.6348], ["O", 0.7485, 0.2987, 0.7154], ["O", 0.0395, 0.5888, 0.6082], ["O", 0.6235, 0.1516, 0.9834], ["O", 0.3862, 0.6804, 0.8118], ["Al", 0.8921, 0.4052, 0.7941], ["O", 0.7311, 0.5737, 0.9613], ["O", 0.8381, 0.4947, 0.563], ["O", 0.927, 0.4419, 0.6719], ["Al", 0.2216, 0.2446, 0.6636], ["O", 0.4609, 0.7042, 0.7081], ["Zr", 0.3165, 0.0112, 0.6046], ["O", 0.447, 0.4524, 0.4788], ["O", 0.5433, 0.512, 0.7905], ["O", 0.8691, 0.2378, 0.6211], ["Al", 0.0028, 0.9291, 0.84], ["O", 0.515, 0.0404, 0.4858], ["Zr", 0.6086, 0.8999, 0.8616], ["Zr", 0.1739, 0.6613, 0.6419], ["Al", 0.4569, 0.489, 0.5328], ["Al", 0.3894, 0.4349, 0.6736], ["O", 0.8425, 0.7752, 0.7326], ["Al", 0.5753, 0.6218, 0.6678], ["Zr", 0.3988, 0.584, 0.7544], ["O", 0.4068, 0.2034, 0.8937], ["O", 0.9728, 0.1768, 0.6937], ["Zr", 0.8343, 0.6059, 0.7005], ["O", 0.2703, 0.6492, 0.5851], ["O", 0.7424, 0.3566, 0.808], ["O", 0.0209, 0.2085, 0.9551], ["O", 0.2987, 0.7047, 0.8983], ["O", 0.1123, 0.1121, 0.4533], ["O", 0.619, 0.1822, 0.6409], ["O", 0.1107, 0.6458, 0.9867], ["Al", 0.267, 0.5445, 0.9017], ["O", 0.7172, 0.2083, 0.4771], ["O", 0.6651, 0.5446, 0.713], ["Zr", 0.9723, 0.4199, 0.5987], ["O", 0.164, 0.9041, 0.8312], ["O", 0.4716, 0.3393, 0.9667], ["O", 0.2546, 0.53, 0.6802], ["O", 0.5131, 0.4862, 0.6432], ["O", 0.8627, 0.2575, 0.887], ["O", 0.9452, 0.7939, 0.8684], ["Zr", 0.2906, 0.0798, 0.8828], ["Zr", 0.5158, 0.5743, 0.8492], ["O", 0.3801, 0.8819, 0.5693], ["O", 0.5269, 0.7137, 0.9581], ["O", 0.4399, 0.4229, 0.7268], ["O", 0.3709, 0.8684, 0.4565], ["O", 0.6882, 0.0541, 0.8699], ["O", 0.9128, 0.9975, 0.5906], ["O", 0.896, 0.4897, 0.8443], ["O", 0.0468, 0.6592, 0.6994], ["O", 0.1164, 0.0581, 0.7588], ["O", 0.0228, 0.5524, 0.4827], ["O", 0.7409, 0.7518, 0.5699], ["O", 0.9153, 0.9444, 0.7893], ["O", 0.7242, 0.7712, 0.8152], ["O", 0.444, 0.9332, 0.8926], ["Al", 0.6365, 0.1117, 0.5093], ["O", 0.5185, 0.7333, 0.6245], ["Zr", 0.117, 0.6186, 0.5332], ["O", 0.2455, 0.4818, 0.9516], ["Al", 0.4737, 0.0709, 0.7828], ["O", 0.1564, 0.0851, 0.5792], ["O", 0.0133, 0.3268, 0.7699], ["O", 0.3681, 0.2941, 0.6506], ["Al", 0.6647, 0.6704, 0.9232], ["O", 0.0171, 0.7618, 0.5457], ["O", 0.0349, 0.7188, 0.7933], ["O", 0.5017, 0.6444, 0.5403]]}, "structure_after_r2scan": {"lattice_angstrom": [[10.88, 0.0, 0.0], [0.0, 10.88, 0.0], [0.0, 0.0, 30.927]], "sites_fractional": [["Si", 0.0098, 0.0047, 0.4379], ["Si", 0.2169, 0.211, 0.4436], ["Si", 0.9753, 0.4761, 0.4391], ["Si", 0.2731, 0.754, 0.4443], ["Si", 0.4683, 0.9701, 0.4415], ["Si", 0.776, 0.2663, 0.4356], ["Si", 0.5193, 0.5048, 0.4369], ["Si", 0.7303, 0.7059, 0.4413], ["Si", 0.1261, 0.3682, 0.3997], ["Si", 0.3675, 0.1162, 0.3981], ["Si", 0.1256, 0.8603, 0.3992], ["Si", 0.3797, 0.6229, 0.3966], ["Si", 0.6264, 0.3665, 0.3939], ["Si", 0.8777, 0.1199, 0.3937], ["Si", 0.6227, 0.8651, 0.4013], ["Si", 0.8727, 0.6162, 0.3943], ["Si", 0.0021, 0.2496, 0.3516], ["Si", 0.2441, 0.9931, 0.3527], ["Si", 0.9982, 0.7471, 0.3524], ["Si", 0.2493, 0.4965, 0.3539], ["Si", 0.4937, 0.2433, 0.3527], ["Si", 0.7455, 0.9941, 0.3535], ["Si", 0.5007, 0.7492, 0.3521], ["Si", 0.7458, 0.4962, 0.3501], ["Si", 0.125, 0.125, 0.3078], ["Si", 0.375, 0.375, 0.3078], ["Si", 0.125, 0.625, 0.3078], ["Si", 0.375, 0.875, 0.3078], ["Si", 0.625, 0.125, 0.3078], ["Si", 0.875, 0.375, 0.3078], ["Si", 0.625, 0.625, 0.3078], ["Si", 0.875, 0.875, 0.3078], ["Si", 0.0, 0.0, 0.2638], ["Si", 0.25, 0.25, 0.2638], ["Si", 0.0, 0.5, 0.2638], ["Si", 0.25, 0.75, 0.2638], ["Si", 0.5, 0.0, 0.2638], ["Si", 0.75, 0.25, 0.2638], ["Si", 0.5, 0.5, 0.2638], ["Si", 0.75, 0.75, 0.2638], ["Si", 0.125, 0.375, 0.2199], ["Si", 0.375, 0.125, 0.2199], ["Si", 0.125, 0.875, 0.2199], ["Si", 0.375, 0.625, 0.2199], ["Si", 0.625, 0.375, 0.2199], ["Si", 0.875, 0.125, 0.2199], ["Si", 0.625, 0.875, 0.2199], ["Si", 0.875, 0.625, 0.2199], ["Si", 0.0, 0.25, 0.1759], ["Si", 0.25, 0.0, 0.1759], ["Si", 0.0, 0.75, 0.1759], ["Si", 0.25, 0.5, 0.1759], ["Si", 0.5, 0.25, 0.1759], ["Si", 0.75, 0.0, 0.1759], ["Si", 0.5, 0.75, 0.1759], ["Si", 0.75, 0.5, 0.1759], ["Si", 0.125, 0.125, 0.1319], ["Si", 0.375, 0.375, 0.1319], ["Si", 0.125, 0.625, 0.1319], ["Si", 0.375, 0.875, 0.1319], ["Si", 0.625, 0.125, 0.1319], ["Si", 0.875, 0.375, 0.1319], ["Si", 0.625, 0.625, 0.1319], ["Si", 0.875, 0.875, 0.1319], ["Si", 0.9997, 0.0034, 0.0866], ["Si", 0.2508, 0.2501, 0.0842], ["Si", 0.001, 0.5001, 0.0882], ["Si", 0.2465, 0.7552, 0.0878], ["Si", 0.4997, 0.0027, 0.0871], ["Si", 0.7479, 0.2549, 0.0898], ["Si", 0.4972, 0.5027, 0.0876], ["Si", 0.748, 0.7546, 0.0862], ["Si", 0.1218, 0.3792, 0.0403], ["Si", 0.3832, 0.125, 0.039], ["Si", 0.1296, 0.8858, 0.0414], ["Si", 0.3657, 0.6241, 0.0439], ["Si", 0.6342, 0.3874, 0.0454], ["Si", 0.8757, 0.1386, 0.0453], ["Si", 0.6279, 0.8881, 0.0397], ["Si", 0.8813, 0.6318, 0.0453], ["Si", 0.9724, 0.2777, 0.9971], ["Si", 0.2745, 0.9826, 0.9934], ["Si", 0.0147, 0.7462, 0.0009], ["Si", 0.2145, 0.5328, 0.997], ["Si", 0.5282, 0.252, 0.0018], ["Si", 0.7376, 0.0469, 0.9979], ["Si", 0.4764, 0.7691, 0.0053], ["Si", 0.7768, 0.4951, 0.0005], ["Al", 0.7666, 0.3844, 0.868], ["Zr", 0.2221, 0.2508, 0.5561], ["O", 0.7035, 0.5576, 0.8744], ["O", 0.5962, 0.4255, 0.5555], ["O", 0.3816, 0.1518, 0.58], ["O", 0.2378, 0.0329, 0.9463], ["Zr", 0.1965, 0.6873, 0.8239], ["Al", 0.8598, 0.2719, 0.6769], ["O", 0.1699, 0.2902, 0.7121], ["Al", 0.8711, 0.893, 0.9211], ["Al", 0.5903, 0.0198, 0.6688], ["O", 0.9465, 0.0036, 0.8852], ["Zr", 0.0243, 0.8397, 0.7337], ["Al", 0.4133, 0.7136, 0.5786], ["O", 0.0988, 0.4004, 0.5508], ["O", 0.6766, 0.9356, 0.6288], ["O", 0.3381, 0.0475, 0.8195], ["O", 0.9445, 0.9472, 0.4809], ["O", 0.533, 0.7335, 0.8827], ["Zr", 0.7433, 0.0846, 0.5942], ["O", 0.0086, 0.9146, 0.6775], ["O", 0.7248, 0.671, 0.6541], ["Zr", 0.6151, 0.3408, 0.7534], ["Zr", 0.7019, 0.5833, 0.5355], ["Al", 0.6678, 0.779, 0.6171], ["O", 0.1104, 0.2682, 0.6208], ["O", 0.1725, 0.5427, 0.8575], ["O", 0.6351, 0.5912, 0.4602], ["Al", 0.4046, 0.7944, 0.9207], ["O", 0.6193, 0.1836, 0.5584], ["Zr", 0.3623, 0.849, 0.7001], ["Zr", 0.8728, 0.6483, 0.829], ["O", 0.5321, 0.1909, 0.7688], ["Zr", 0.8757, 0.8626, 0.5317], ["O", 0.8708, 0.3739, 0.4532], ["O", 0.2326, 0.6856, 0.4892], ["O", 0.1249, 0.1634, 0.8712], ["O", 0.7244, 0.8228, 0.911], ["O", 0.7324, 0.9952, 0.5353], ["Al", 0.9901, 0.1618, 0.9011], ["O", 0.4312, 0.4882, 0.885], ["Zr", 0.0891, 0.4641, 0.7284], ["O", 0.3765, 0.9751, 0.7471], ["O", 0.4388, 0.9716, 0.6593], ["O", 0.5868, 0.9491, 0.8046], ["O", 0.2515, 0.2451, 0.4938], ["Al", 0.2367, 0.9636, 0.7832], ["Al", 0.4794, 0.3434, 0.9091], ["O", 0.9057, 0.5099, 0.7569], ["O", 0.8019, 0.0294, 0.9502], ["Zr", 0.5108, 0.2898, 0.5976], ["O", 0.6397, 0.3236, 0.8997], ["Al", 0.7173, 0.1806, 0.9182], ["O", 0.9485, 0.8135, 0.961], ["O", 0.8683, 0.3833, 0.983], ["O", 0.3679, 0.8591, 0.9796], ["Al", 0.0661, 0.1797, 0.7377], ["O", 0.3623, 0.3802, 0.564], ["O", 0.2459, 0.8127, 0.6518], ["Zr", 0.7315, 0.8749, 0.7659], ["O", 0.205, 0.0691, 0.6603], ["O", 0.2105, 0.538, 0.7679], ["O", 0.2136, 0.8141, 0.747], ["O", 0.6425, 0.9553, 0.7173], ["O", 0.787, 0.7294, 0.4903], ["Zr", 0.0273, 0.0619, 0.6337], ["O", 0.7453, 0.2812, 0.7148], ["O", 0.0384, 0.5739, 0.6066], ["O", 0.6425, 0.1625, 0.9764], ["O", 0.3859, 0.6712, 0.8084], ["Al", 0.8903, 0.3847, 0.7934], ["O", 0.7235, 0.5733, 0.9604], ["O", 0.8354, 0.4841, 0.5621], ["O", 0.9257, 0.4244, 0.6705], ["Al", 0.2173, 0.2293, 0.6619], ["O", 0.4573, 0.6808, 0.7077], ["Zr", 0.3134, 0.9953, 0.6044], ["O", 0.4462, 0.4459, 0.4773], ["O", 0.5329, 0.4891, 0.7902], ["O", 0.8632, 0.2223, 0.6202], ["Al", 0.9915, 0.9113, 0.8401], ["O", 0.514, 0.0371, 0.4847], ["Zr", 0.5961, 0.9186, 0.87], ["Zr", 0.1699, 0.6454, 0.6419], ["Al", 0.4557, 0.4748, 0.5317], ["Al", 0.3868, 0.419, 0.6722], ["O", 0.8431, 0.7614, 0.7289], ["Al", 0.5744, 0.6026, 0.668], ["Zr", 0.392, 0.5608, 0.7541], ["O", 0.3923, 0.2286, 0.8868], ["O", 0.9683, 0.1592, 0.6923], ["Zr", 0.8339, 0.5903, 0.7001], ["O", 0.2688, 0.6346, 0.5851], ["O", 0.7383, 0.345, 0.8082], ["O", 0.017, 0.2044, 0.955], ["O", 0.2874, 0.7114, 0.8965], ["O", 0.1098, 0.1084, 0.453], ["O", 0.6138, 0.1616, 0.6412], ["O", 0.1145, 0.6415, 0.9852], ["Al", 0.2774, 0.5493, 0.9004], ["O", 0.7185, 0.2033, 0.4774], ["O", 0.6647, 0.527, 0.7127], ["Zr", 0.9689, 0.406, 0.597], ["O", 0.1511, 0.8869, 0.8286], ["O", 0.4661, 0.331, 0.9644], ["O", 0.2518, 0.5119, 0.6788], ["O", 0.5126, 0.468, 0.6424], ["O", 0.8507, 0.2489, 0.8915], ["O", 0.9289, 0.7801, 0.8686], ["Zr", 0.2855, 0.0918, 0.8842], ["Zr", 0.5388, 0.5888, 0.8434], ["O", 0.3804, 0.8665, 0.5697], ["O", 0.5195, 0.7154, 0.9573], ["O", 0.4383, 0.4025, 0.7248], ["O", 0.3686, 0.8653, 0.4564], ["O", 0.6548, 0.0756, 0.8832], ["O", 0.9081, 0.9821, 0.5906], ["O", 0.9029, 0.4653, 0.8438], ["O", 0.0437, 0.638, 0.6984], ["O", 0.1109, 0.0362, 0.7569], ["O", 0.0187, 0.5459, 0.4827], ["O", 0.7378, 0.739, 0.5689], ["O", 0.9008, 0.9242, 0.7897], ["O", 0.7099, 0.7238, 0.807], ["O", 0.4298, 0.94, 0.8967], ["Al", 0.6374, 0.1038, 0.5084], ["O", 0.5173, 0.7159, 0.6247], ["Zr", 0.116, 0.6099, 0.5321], ["O", 0.2582, 0.4845, 0.9503], ["Al", 0.4705, 0.054, 0.785], ["O", 0.1531, 0.0659, 0.5782], ["O", 0.0084, 0.3043, 0.7685], ["O", 0.3626, 0.2798, 0.6486], ["Al", 0.6582, 0.6753, 0.924], ["O", 0.0175, 0.7537, 0.5454], ["O", 0.024, 0.6974, 0.7951], ["O", 0.5005, 0.6302, 0.5406]]}, "definitions": "The barrier for holes is the channel's valence edge less the insulator's, and that for electrons is the insulator's conduction edge less the channel's. By our own rule, the glass's valence edge passes over one filled level for every 20 anions, which in oxides usually puts it 0.2 to 0.7 eV under the highest, and with nitrogen can put it further. Its conduction edge passes over up to as many empty levels that are spread over fewer than ten atoms.", "run_times": ["r²SCAN and HSE06 on the channel's crystal in our DFT code (8 atoms): 26 s on 16 vCPUs (Intel Xeon).", "melt, quench and vibrations of the glass with PET-MAD, 6 runs (110 atoms): 1,083 to 4,447 s each on 4 vCPUs (AMD EPYC, Intel Xeon).", "r²SCAN relaxation of the glass in our DFT code, 6 runs (110 atoms): 102 to 348 s each on 16 vCPUs (AMD EPYC, Intel Xeon).", "levels of the glass in our DFT code, once with HSE06 and twice with dielectric-dependent PBE0, 6 runs (110 atoms): 188 to 1,112 s each on 16 vCPUs (AMD EPYC, Intel Xeon).", "melt and quench of the insulator on the channel with PET-MAD, 10 runs (225 atoms): 626 to 2,172 s each on 16 vCPUs (AMD EPYC, Intel Xeon).", "r²SCAN relaxation of the stack in our DFT code, 10 runs (225 atoms): 92 to 371 s each on 16 vCPUs (AMD EPYC, Intel Xeon)."]}